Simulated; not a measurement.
{"formula": "Ba2RuO4", "space_group": "I4/mmm", "property": "magnetic ordering temperature, exchange couplings and magnons", "method": {"name": "r²SCAN linear response, with a classical Monte Carlo", "program": "The DFT code and UppASD 6.0.2"}, "notes": ["These values belong to the calculated collinear order, which may well not be the real one, and another order would have others.", "The spins are turned slightly, with all the electrons free to relax, and the energy is mapped on E = −Σ J e·e over pairs of unit vectors, so a positive J favours parallel spins.", "The Curie–Weiss temperature is much rougher than an ordering temperature, and can have the wrong sign where couplings compete.", "A coupling's neighbours are the number of such pairs that an atom of its first site has, on average.", "An element's sites are numbered as they come in the structure.", "The remaining notes are on the crystal's structure and ground state.", "Without a U, r²SCAN can turn an insulating oxide or halide with moments into a metal.", "r²SCAN can give a metal moments that are too large, or that the real one lacks, and can choose the wrong order."], "caution": "Some of these results are doubtful; see the notes after them.", "structure": {"cell": {"a": 4.002, "c": 13.385}, "sites": [["Ba", "4e", 0, 0, 0.3549], ["Ru", "2a", 0, 0, 0], ["O", "4c", 0, 0.5, 0], ["O", "4e", 0, 0, 0.1531]], "relaxed_in": "r²SCAN", "starting_structure": "a calculated one from the Materials Project"}, "values": {"curie_temperature_K": 120, "mean_field_temperature_K": 415, "curie_weiss_temperature_K": 415, "model_keeps_the_order": true, "magnon_bandwidth_meV": 368, "mean_spins_with_what_they_induce_μB": {"Ru": 2.05}, "chief_couplings": [{"pair": "Ru–Ru", "distance_Å": 4.0, "neighbours": 4, "J_meV": 42.7}, {"pair": "Ru–Ru", "distance_Å": 5.66, "neighbours": 4, "J_meV": -9.5}, {"pair": "Ru–Ru", "distance_Å": 7.27, "neighbours": 8, "J_meV": 0.32}, {"pair": "Ru–Ru", "distance_Å": 8.0, "neighbours": 4, "J_meV": -11.5}, {"pair": "Ru–Ru", "distance_Å": 8.95, "neighbours": 8, "J_meV": 2.1}]}, "ground_state": {"method": "r²SCAN", "program": "dft", "energy_above_hull_meV_per_atom": 0, "magnetic_order": "ferromagnetic", "kind_of_order_is_decided_in_this_method": false}, "notes_on_the_results": {"notes": ["An oxide or a halide without a gap is often a false metal, whose couplings can be far from the real crystal's.", "In this calculation it is a metal. The moment on O1 (0.22 μB) counts as induced, and not as a spin. Induced moments are by Hirshfeld's partitioning.", "All of one atom's couplings add up to: Ru +107 meV. The model fades them out between 12 and 24 Å, and each sum is of the faded ones, though the chief couplings are given whole.", "In the model this order is stable against every small turn, so no spiral, canting or other order lies lower.", "Couplings that oppose this order cancel 45% of those that favour it. The Monte Carlo's figure is sensitive to errors in that share.", "The magnons are from linear spin-wave theory without anisotropy, and the stiffness D of ħω = Dq² is 56 meV Å², the geometric mean of three principal values that run from 45 to 63. That is an exchange stiffness A of 0.43 pJ/m. But the long waves depend too much on distant couplings for that to be given as a value. The higher magnons would be broadened by the electrons' spin flips.", "The response is on a k-mesh of 864 points, with a smearing of 0.1 eV.", "A metal's distant couplings converge slowly. In our test on 142 metals of up to 16 atoms, by the force theorem, a k-mesh 1.5 times as fine, with the couplings faded out by 36 Å, changed the mean-field temperature by a median 1%. It changed those stiffnesses and magnon speeds that we would give as values by a median 3%, and one in ten by over 14%, and it reversed the order's stability against small turns in 9 of the metals.", "The remaining notes are on the crystal's structure and ground state.", "The magnetic order is undecided, since the lowest states are too close to rank with confidence.", "The ground state leaves out spin–orbit coupling, which is strong on Ru, and can change or remove the moments, and with them the order and any gap."]}, "run_times": {"this_property": ["r²SCAN single point (7 atoms, 147 k-points, spin-polarised, light settings): 7 s on 4 vCPUs (AMD EPYC).", "r²SCAN single point with exchange couplings (7 atoms, 864 k-points, spin-polarised): 6.0 min on 4 vCPUs (Intel Xeon).", "UppASD, classical Heisenberg Monte Carlo temperature scan with the model's ground state and spin waves (1 spin and 267 couplings per cell, supercells of some thousands of spins): 7.3 min on 2 vCPUs (AMD EPYC).", "Together these used 39 vCPU-minutes."]}}